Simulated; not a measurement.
{"formula": "BaPt2CuGa4", "space_group": "R-3m", "property": "orbital make-up of the electronic states", "method": {"name": "r²SCAN, with Löwdin's projections of the states", "program": "our DFT code", "known_error": "In our tests on 61 crystals, our DFT code and VASP agreed within 0.05 eV on a centre and 1 point on a share nine times in ten, but another choice of orbitals often changes a share by 10 to 60% of itself, and typically moves a centre by 0.1 eV, or by 0.3 for an early metal's d and 0.7 for a metal's p."}, "notes": ["Our DFT code projects the states on free atoms' orbitals, made orthogonal by Löwdin's method, and our own script averages over energy, so counts and shares are approximate.", "A shell's centre is the mean energy of the middle 80% of its filled states, over all its element's atoms, and its marks are the means around their 10% and 90% points. Its count includes its share of the bonds, so a formally empty shell has one too.", "Energies are from the Fermi level, and states are counted down to −12 eV, or −17 for Ba 5p, Ga 4s and Ga 4p. A shell may have gaps between its marks, so its centre is a mean and needn't be a level. Weight in a distant band can pull a mark far out, and the centre too.", "Densities of states are of both spins, and are converged to about 5%, except beside narrow peaks and in dips. Those at the Fermi level are averaged over about 0.1 eV, so beside a steep edge they take in its tail.", "The rest of the states lies in shells that aren't named, such as most elements' outer s, or in no orbital, as between the atoms. Most metals' empty p shells aren't projected on, so their neighbours' counts and shares take in part of that weight.", "The empty d shell of Ba is projected on for the shares, and not for the counts.", "The d shell of Ba is wide enough to take in part of the neighbours' states, so its weight at the Fermi level can be too high.", "These states are calculated without spin–orbit coupling, which would split Ba 5p and Pt 5d."], "values": {"filled_shells": {"Ba 5p": {"electrons_per_atom": 5.9, "centre_eV": -13.81, "lower_mark_eV": -14.1, "upper_mark_eV": -13.3}, "Pt 5d": {"electrons_per_atom": 9.0, "centre_eV": -3.84, "lower_mark_eV": -5.9, "upper_mark_eV": -2.0}, "Cu 3d": {"electrons_per_atom": 9.7, "centre_eV": -3.58, "lower_mark_eV": -4.9, "upper_mark_eV": -2.6}, "Ga 4s": {"electrons_per_atom": 1.2, "centre_eV": -6.65, "lower_mark_eV": -10.0, "upper_mark_eV": -1.6}, "Ga 4p": {"electrons_per_atom": 2.3, "centre_eV": -3.79, "lower_mark_eV": -8.8, "upper_mark_eV": -0.6}}, "states_at_the_fermi_level_per_eV_per_atom": 0.4, "mean_states_per_eV_per_atom_in_ranges_from_the_fermi_level": {"−1.5 to 0 eV": 0.41, "−0.3 to 0 eV": 0.39, "0 to 0.3 eV": 0.44, "0 to 1.5 eV": 0.33}, "shares_at_the_fermi_level_percent": {"Ga 4p": 48, "Ba 5d": 19, "Pt 5d": 16, "Ga 4s": 6, "Cu 3d": 4, "the rest": 8}, "states_at_the_fermi_level_per_eV_per_atom_of_its_element": {"Ba 5d": 0.6, "Pt 5d": 0.25, "Cu 3d": 0.13, "Ga 4s": 0.047, "Ga 4p": 0.38}}, "structure": {"cell": {"a": 4.295, "c": 28.919}, "sites": [["Ba", "3a", 0, 0, 0], ["Pt", "6c", 0, 0, 0.2251], ["Cu", "3b", 0, 0, 0.5], ["Ga", "6c", 0, 0, 0.1334], ["Ga", "6c", 0, 0, 0.4112]], "relaxed_in": "r²SCAN", "starting_structure": "a calculated one from the Alexandria database"}, "ground_state": {"method": "r²SCAN", "program": "our DFT code", "energy_above_hull_meV_per_atom": 100, "magnetic_order": "none"}, "notes_on_the_results": {"notes": ["Within 1.5 eV of the Fermi level the density of states, per eV and atom and averaged over about 0.1 eV, is highest (0.49) at −1.20 eV. Within 1.5 eV of the Fermi level it is lowest (0.24) at +1.20 eV."]}, "run_times": {"this_property": ["Our DFT code, r²SCAN single point with density of states, 2 runs (8 atoms, 10×10×10 k-mesh, 18×18×18 k-mesh for the density of states): 22 to 41 s each on 16 vCPUs.", "Of these, the runs added for the analysis of the shells (methods run: r²SCAN) used 5.9 vCPU-minutes.", "Of these, the runs added for the analysis of the Fermi level (methods run: r²SCAN) used 11 vCPU-minutes.", "A calculation may also rest on runs that weren't added for it."]}}